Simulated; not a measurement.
{"material": "amorphous SiO₂/largely crystalline HfO₂ with an oxide layer of 75% Dy and 25% Ba", "family": "dipole layers between amorphous silica and largely crystalline hafnia", "design": {"dopant": "Dy", "codopant": "Ba", "share": 25}, "added_cations_1e14_per_cm2": {"Ba": 1.81, "Dy": 5.44}, "method": "Learned potentials made this structure. NEP89 quenched the two films, and PET-MAD relaxed them, and then, with every mass set to 25 u, melted the middle of the stack at 5000 K, held it at 3200 K for 4.5 ps, cooled it to 1400 K in 9 ps and then to 100 K, and relaxed it. r²SCAN in our DFT code at 500 eV (PAW, Γ point, dipole correction) then relaxed it for up to 12 steps, towards 0.12 eV/Å. Atoms tagged 0 stayed where the potentials put them, and those tagged 2 moved as one body. The undoped stacks' and crystalline oxides' values were calculated beforehand in our DFT code, with the same PAW files. A threshold shift is the vacuum step of a blank, which is the same stack with a layer of HfO₂, less this stack's. The learned potential is poor for open 4f shells, so it melted Y in place of Dy, and only the DFT relaxation tells the two apart. There Dy is trivalent, with its 4f electrons held in the core, so their levels are left out of the gap.", "check_against_measurements": "This method missed its check: for six elements, differences between mean shifts were 0.32 V off, where 0.25 was allowed and predicting no change gives 0.44. That supports a large change's direction, and not its size. The other quantities are unchecked. No measured shift was compared for Ba. Measured with Dy alone, in other stacks: about −0.25 V from a 1 nm cap, of which an unknown share reached the interface (Van Elshocht et al., Journal of Vacuum Science and Technology B 27, 209, 2009).", "limits": "There is no silicon channel, gate metal or fixed charge, and the layer was put at the interface by hand. The potentials have no explicit long-range electrostatics. PET-MAD's energies favour large dipoles more than r²SCAN's do, so it probably exaggerates differences between layers. The slab's free faces can set its gap. The melt's height is fixed by an assumed volume for each oxide, which the added thickness mostly repeats.", "note": "This is one small glass. Its step scatters from glass to glass by 0.6 to 1.2 V, depending on the layer, so only the mean of many is a prediction. A state's shares are as our DFT code divides it among the atoms, and another division would give other shares.", "caution": "Some of these results are doubtful; see the notes after them.", "zero_of_the_shifts": "The blank only adds HfO₂ to HfO₂, which should shift nothing, yet its vacuum step lies 0.26 ± 0.05 V from that of the stack with no layer, for an unknown cause. So the zero of these shifts is unsure by about that much, and those from the blank were mostly more negative than the measured ones.", "threshold_shift_of_all_cells_V": {"mean": -0.667, "standard_error": 0.075, "cells": 128, "mean_from_the_stack_with_no_layer": -0.402}, "r2SCAN": {"vacuum_step_hafnia_less_silica_eV": -1.505, "slab_gap_eV": 3.983, "highest_filled_state_shares": {"O": 0.94, "Si": 0.0, "Hf": 0.06, "Dy": 0.0, "Ba": 0.0}, "lowest_empty_state_shares": {"O": 0.41, "Si": 0.01, "Hf": 0.58, "Dy": 0.0, "Ba": 0.0}, "threshold_shift_V": 0.36, "largest_force_left_eV_per_angstrom": 0.085, "dopants": {"Ba": {"effective_coordination_number": 5.72, "oxygen_bond_angstrom": 2.785, "share_of_its_oxygens_on_Si": 0.38, "share_of_its_oxygens_on_Hf": 0.62}, "Dy": {"effective_coordination_number": 5.43, "oxygen_bond_angstrom": 2.292, "share_of_its_oxygens_on_Si": 0.48, "share_of_its_oxygens_on_Hf": 0.57}}, "Si_O_Si_bridges": 41, "oxygens_on_one_Si": 14, "O_O_bonds": 0}, "structure_from_the_learned_potentials": {"cell_angstrom": [10.5, 10.5, 29.0], "elements": "O O O O O O O O O Si O O Si Si O Si Si Si O O O O O O O Si O O O O O Si O O O O O O O O O O Si Si Si O Si O O O Si O O O Si Si O O Si Si Si O Si O Si Si O O Si O Si Si O Hf O O Hf Hf Hf O O Hf Hf O O O O Hf O O O O Hf Hf Hf Hf Hf O O O O Hf Hf O O O Hf O Hf O O O Hf Hf O O Hf O O Hf O Hf O O O Hf Hf O O O O O O Hf O O O O O O O O O O Dy O O O O O O Ba O Dy Dy O Dy O Ba Dy O O Dy", "tags": "0110111011010100010100100010011100100001110011011111110100010000010011112111221212211112112211111122211222221222112122222212122111112212221211111111111111111111111", "positions_angstrom": [[2.528, 2.356, 7.588], [2.291, 9.92, 9.328], [7.651, 4.446, 11.379], [9.384, 2.866, 5.315], [1.236, 2.288, 9.929], [9.212, 2.59, 10.511], [1.273, 5.104, 14.055], [5.701, 1.542, 7.973], [4.06, 1.555, 9.909], [1.843, 8.342, 9.587], [9.777, 0.232, 5.584], [2.567, 7.836, 10.938], [1.121, 2.605, 8.362], [7.761, 2.81, 11.164], [4.651, 5.591, 5.045], [5.046, 5.304, 8.199], [5.757, 1.38, 6.36], [9.732, 9.56, 9.631], [10.267, 6.33, 7.4], [7.569, 2.059, 12.566], [6.161, 8.542, 7.702], [0.676, 4.146, 8.205], [3.26, 10.396, 11.742], [8.3, 8.687, 6.033], [2.06, 7.514, 8.185], [2.782, 2.344, 5.969], [0.388, 2.037, 12.504], [6.246, 7.569, 5.259], [6.214, 5.723, 7.167], [8.315, 9.277, 10.335], [0.229, 8.306, 9.848], [8.867, 5.518, 11.14], [2.756, 3.814, 5.281], [6.211, 10.37, 5.886], [6.604, 2.199, 10.261], [10.495, 1.789, 7.52], [9.468, 9.701, 8.039], [2.093, 6.323, 5.876], [4.251, 1.66, 5.747], [4.742, 9.489, 9.619], [10.331, 0.257, 10.519], [6.337, 7.708, 10.442], [6.706, 8.83, 6.205], [8.045, 3.649, 5.901], [3.581, 0.01, 10.165], [6.478, 1.363, 14.826], [3.29, 5.213, 5.864], [8.346, 6.939, 11.693], [3.744, 2.688, 19.767], [4.714, 6.697, 8.983], [0.077, 1.792, 10.972], [5.246, 3.996, 9.153], [7.096, 8.899, 12.751], [10.154, 5.269, 12.091], [1.117, 7.121, 6.914], [7.179, 2.606, 14.043], [1.428, 1.684, 5.32], [7.371, 4.934, 5.073], [9.78, 4.975, 8.166], [1.554, 0.475, 15.594], [6.162, 5.963, 5.562], [6.855, 2.518, 5.924], [9.676, 9.382, 6.468], [8.59, 4.231, 7.341], [10.389, 1.69, 5.888], [5.476, 8.145, 9.125], [3.717, 4.89, 7.394], [0.492, 8.458, 6.223], [7.539, 8.32, 11.346], [9.234, 5.456, 9.594], [5.333, 2.353, 9.301], [0.228, 6.131, 13.359], [3.582, 9.047, 23.955], [5.31, 1.375, 19.846], [0.071, 5.452, 20.28], [10.442, 4.353, 16.349], [1.833, 2.646, 23.525], [1.834, 7.895, 23.522], [0.086, 4.044, 18.457], [7.085, 6.606, 23.891], [8.888, 2.759, 18.177], [3.582, 5.231, 22.424], [5.333, 7.894, 23.523], [2.215, 1.902, 15.252], [7.121, 0.267, 20.345], [8.008, 9.676, 15.468], [7.083, 5.348, 20.326], [0.087, 10.481, 22.424], [1.576, 2.723, 18.115], [4.989, 0.76, 17.956], [0.081, 3.797, 23.948], [5.332, 9.361, 22.135], [1.901, 1.805, 19.87], [3.756, 9.672, 18.026], [5.485, 6.699, 19.836], [2.614, 8.826, 12.774], [7.216, 4.152, 18.53], [7.147, 7.848, 19.717], [0.084, 6.607, 23.891], [3.584, 1.357, 23.897], [1.834, 4.11, 22.133], [4.96, 6.976, 16.632], [0.303, 9.414, 18.311], [8.835, 9.365, 22.131], [1.835, 1.384, 21.943], [8.836, 6.636, 21.937], [8.833, 2.644, 23.518], [0.084, 9.048, 23.949], [8.872, 1.375, 19.771], [7.08, 3.795, 23.944], [5.33, 1.382, 21.937], [7.084, 1.355, 23.888], [8.729, 6.752, 19.848], [1.74, 6.741, 19.791], [5.333, 6.633, 21.939], [0.178, 8.227, 16.621], [5.331, 2.645, 23.518], [8.832, 4.114, 22.13], [8.839, 1.385, 21.935], [0.083, 5.23, 22.423], [1.836, 6.632, 21.94], [7.083, 10.479, 22.422], [0.31, 0.208, 20.091], [3.583, 3.798, 23.951], [1.503, 5.6, 18.184], [7.082, 5.23, 22.423], [3.583, 10.48, 22.428], [10.292, 7.938, 19.527], [4.695, 7.97, 18.52], [6.434, 6.717, 15.341], [5.64, 5.577, 18.119], [3.514, 0.109, 20.106], [1.836, 9.359, 22.131], [8.834, 7.897, 23.519], [4.575, 8.983, 16.238], [3.583, 6.605, 23.895], [0.084, 1.356, 23.895], [5.331, 4.112, 22.128], [3.552, 5.936, 20.266], [7.084, 9.046, 23.948], [0.05, 2.744, 20.129], [1.97, 10.452, 17.132], [6.775, 3.616, 16.721], [0.857, 7.626, 13.184], [7.996, 5.061, 15.543], [8.747, 5.485, 18.197], [1.728, 9.796, 14.464], [9.107, 0.091, 18.172], [6.53, 4.084, 14.013], [2.147, 8.5, 18.834], [4.274, 8.248, 13.5], [5.454, 6.104, 12.777], [8.653, 2.882, 14.791], [1.2, 6.185, 16.13], [9.875, 8.89, 14.765], [6.886, 2.644, 19.728], [0.436, 2.99, 14.459], [3.418, 5.988, 16.036], [3.872, 3.274, 16.953], [6.044, 9.582, 14.55], [10.41, 0.708, 15.561], [9.578, 6.474, 14.509], [8.319, 1.188, 16.382]]}, "structure_after_r2SCAN": {"cell_angstrom": [10.5, 10.5, 29.0], "elements": "O O O O O O O O O Si O O Si Si O Si Si Si O O O O O O O Si O O O O O Si O O O O O O O O O O Si Si Si O Si O O O Si O O O Si Si O O Si Si Si O Si O Si Si O O Si O Si Si O Hf O O Hf Hf Hf O O Hf Hf O O O O Hf O O O O Hf Hf Hf Hf Hf O O O O Hf Hf O O O Hf O Hf O O O Hf Hf O O Hf O O Hf O Hf O O O Hf Hf O O O O O O Hf O O O O O O O O O O Dy O O O O O O Ba O Dy Dy O Dy O Ba Dy O O Dy", "tags": "0110111011010100010100100010011100100001110011011111110100010000010011112111221212211112112211111122211222221222112122222212122111112212221211111111111111111111111", "positions_angstrom": [[2.528, 2.356, 7.588], [2.45, 9.857, 9.41], [7.794, 4.358, 11.504], [9.384, 2.866, 5.315], [1.322, 2.274, 9.912], [9.336, 2.588, 10.501], [1.489, 4.648, 13.982], [5.701, 1.542, 7.973], [4.195, 1.468, 10.034], [1.906, 8.303, 9.604], [9.777, 0.232, 5.584], [2.617, 7.692, 10.912], [1.121, 2.605, 8.362], [7.886, 2.734, 11.168], [4.651, 5.591, 5.045], [5.046, 5.304, 8.199], [5.757, 1.38, 6.36], [9.767, 9.521, 9.618], [10.267, 6.33, 7.4], [7.741, 1.833, 12.485], [6.161, 8.542, 7.702], [0.676, 4.146, 8.205], [3.401, 10.2, 11.857], [8.3, 8.687, 6.033], [2.06, 7.514, 8.185], [2.782, 2.344, 5.969], [0.543, 1.864, 12.465], [6.246, 7.569, 5.259], [6.214, 5.723, 7.167], [8.389, 9.22, 10.383], [0.292, 8.299, 9.852], [9.008, 5.421, 11.163], [2.756, 3.814, 5.281], [6.211, 10.37, 5.886], [6.708, 2.25, 10.224], [10.495, 1.789, 7.52], [9.468, 9.701, 8.039], [2.093, 6.323, 5.876], [4.251, 1.66, 5.747], [4.919, 9.397, 9.781], [10.384, 0.242, 10.436], [6.551, 7.487, 10.318], [6.706, 8.83, 6.205], [8.045, 3.649, 5.901], [3.732, -0.093, 10.288], [6.748, 0.932, 14.756], [3.29, 5.213, 5.864], [8.543, 6.852, 11.738], [4.152, 2.002, 19.742], [4.707, 6.691, 8.978], [0.178, 1.739, 10.936], [5.243, 3.977, 9.147], [7.101, 8.7, 12.692], [10.359, 5.085, 11.978], [1.117, 7.121, 6.914], [7.457, 2.206, 14.036], [1.428, 1.684, 5.32], [7.371, 4.934, 5.073], [9.78, 4.975, 8.166], [1.828, 0.021, 15.661], [6.162, 5.963, 5.562], [6.855, 2.518, 5.924], [9.676, 9.382, 6.468], [8.59, 4.231, 7.341], [10.389, 1.69, 5.888], [5.572, 8.071, 9.145], [3.717, 4.89, 7.394], [0.492, 8.458, 6.223], [7.643, 8.159, 11.313], [9.213, 5.417, 9.591], [5.382, 2.334, 9.324], [0.471, 5.731, 13.339], [3.988, 8.358, 23.892], [5.716, 0.689, 19.783], [0.472, 4.786, 20.197], [10.81, 3.842, 16.32], [2.239, 1.957, 23.462], [2.239, 7.206, 23.46], [0.508, 3.439, 18.418], [7.49, 5.917, 23.829], [9.306, 2.192, 18.172], [3.988, 4.542, 22.362], [5.739, 7.205, 23.461], [2.53, 1.416, 15.277], [7.526, -0.408, 20.283], [8.275, 9.242, 15.423], [7.475, 4.682, 20.27], [0.492, 9.793, 22.361], [2.009, 2.168, 18.085], [5.381, 0.121, 17.879], [0.486, 3.108, 23.886], [5.737, 8.673, 22.073], [2.29, 1.16, 19.809], [4.1, 9.053, 17.999], [5.871, 6.043, 19.774], [2.828, 8.51, 12.778], [7.616, 3.5, 18.499], [7.538, 7.184, 19.664], [0.49, 5.918, 23.828], [3.99, 0.668, 23.835], [2.239, 3.422, 22.07], [5.312, 6.41, 16.619], [0.646, 8.803, 18.309], [9.241, 8.676, 22.069], [2.241, 0.695, 21.88], [9.242, 5.947, 21.874], [9.239, 1.955, 23.455], [0.49, 8.36, 23.886], [9.246, 0.746, 19.724], [7.486, 3.106, 23.882], [5.735, 0.694, 21.874], [7.49, 0.666, 23.826], [9.113, 6.103, 19.79], [2.128, 6.105, 19.728], [5.739, 5.944, 21.877], [0.487, 7.662, 16.598], [5.737, 1.956, 23.456], [9.238, 3.425, 22.067], [9.244, 0.697, 21.873], [0.488, 4.541, 22.36], [2.241, 5.944, 21.877], [7.489, 9.79, 22.36], [0.708, -0.451, 20.054], [3.989, 3.109, 23.888], [1.906, 5.014, 18.103], [7.488, 4.542, 22.36], [3.989, 9.791, 22.366], [10.674, 7.3, 19.51], [5.079, 7.373, 18.514], [6.8, 6.217, 15.371], [6.033, 4.947, 18.035], [3.945, -0.584, 20.053], [2.242, 8.67, 22.068], [9.24, 7.208, 23.457], [4.843, 8.381, 16.21], [3.988, 5.917, 23.832], [0.489, 0.667, 23.832], [5.736, 3.423, 22.066], [3.941, 5.282, 20.187], [7.489, 8.358, 23.886], [0.473, 2.094, 20.086], [2.267, 9.937, 17.177], [7.178, 2.872, 16.728], [1.135, 7.217, 13.268], [8.355, 4.581, 15.604], [9.08, 4.899, 18.099], [1.958, 9.356, 14.519], [9.481, -0.481, 18.116], [6.819, 3.684, 14.141], [2.507, 7.846, 18.732], [4.476, 7.876, 13.446], [5.717, 5.71, 12.897], [8.958, 2.408, 14.747], [1.569, 5.672, 16.073], [10.169, 8.417, 14.797], [7.298, 1.964, 19.677], [0.741, 2.527, 14.478], [3.795, 5.423, 15.947], [4.303, 2.708, 16.893], [6.277, 9.218, 14.579], [10.696, 0.286, 15.61], [9.813, 6.005, 14.494], [8.587, 0.742, 16.368]]}, "notes_on_the_results": {"known_limit": "Where our DFT code holds a lanthanide's 4f shell in the core, it uses pslibrary's PAW files with an added f projector. That projector was set by agreement with VASP, so a repeat in VASP isn't wholly independent. "}, "run_times": ["melt and quench of 2 cells with the learned potential PET-MAD, 64 runs (163 atoms): 2,041 to 4,757 s each on 4 vCPUs (AMD EPYC, Intel Xeon).", "r²SCAN relaxation in our DFT code, 128 runs (163 atoms): 119 to 1,450 s each on 16 vCPUs (AMD EPYC, Intel Xeon).", "HSE06 single point in our DFT code, 4 runs (163 atoms): 458 to 1,595 s each on 16 vCPUs (AMD EPYC, Intel Xeon)."]}